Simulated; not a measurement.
{"material": "amorphous Zn₄₄In₃₀Ga₂₆ oxide", "nominal_atomic_percent": {"Ga": 11.4, "In": 13.16, "O": 56.14, "Zn": 19.3}, "how_its_cells_were_made": "The learned potential PET-MAD-S 1.6 cooled 6 melts of about 98 atoms (starting temperature 3100 to 3600 K) at 68 to 79 K/ps, with its pressure corrected to DFT's, to 45% of their starting temperature, and then to 300 K in a few ps. VASP, in r²SCAN+rVV10 without spin, then relaxed each glass's atoms and volume at 0 K. Springs kept the hot anions from pairing. So fast a quench leaves more disorder than a real glass has, and the composition may really crystallise or unmix.", "cell": "Number 6 of 6. One cell's values scatter about the glass's.", "atoms_in_the_cell": {"Ga": 11, "In": 13, "O": 55, "Zn": 19}, "structure": {"method": "A learned potential's quench, last relaxed in r²SCAN+rVV10 by our DFT code.", "cubic_cell_side_angstrom": 10.706, "positions_angstrom": {"Ga": [[8.84, 5.02, 4.7], [1.05, 0.51, 5.8], [9.2, 2.78, 8.37], [7.05, 4.82, 7.23], [4.7, 7.62, 3.12], [6.48, 1.75, 2.58], [3.42, 9.08, 0.67], [6.83, 9.73, 2.9], [1.17, 1.13, 8.91], [4.45, 4.36, 9.5], [1.37, 6.15, 5.68]], "In": [[4.3, 5.55, 5.44], [7.56, 4.12, 10.47], [3.1, 8.59, 6.21], [2.14, 3.38, 7.1], [1.12, 0.76, 1.28], [1.08, 3.96, 10.31], [10.27, 5.71, 1.63], [1.25, 3.29, 3.78], [3.59, 0.27, 3.33], [9.99, 6.15, 7.9], [8.85, 1.99, 5.21], [9.03, 10.12, 7.58], [2.5, 6.79, 8.98]], "O": [[2.15, 5.08, 4.38], [8.51, 1.52, 7.23], [0.51, 4.92, 6.71], [7.14, 3.31, 1.87], [9.79, 3.5, 3.92], [9.31, 7.48, 0.73], [0.26, 2.79, 8.64], [4.32, 7.52, 4.87], [6.06, 3.92, 8.6], [9.59, 4.1, 0.49], [0.63, 5.92, 9.59], [7.62, 1.05, 3.85], [7.68, 9.16, 6.33], [0.34, 0.03, 7.5], [2.54, 10.36, 5.12], [0.54, 9.72, 2.33], [5.38, 10.01, 4.0], [4.74, 3.45, 0.36], [3.34, 0.18, 1.16], [4.86, 2.07, 3.39], [4.0, 3.66, 6.07], [4.97, 8.82, 10.49], [6.2, 8.08, 2.23], [10.08, 0.27, 5.0], [4.22, 6.13, 9.89], [8.73, 5.84, 3.08], [6.1, 6.1, 6.42], [5.71, 1.23, 6.66], [1.15, 7.91, 5.27], [2.45, 8.74, 8.14], [8.6, 4.57, 8.33], [2.73, 4.19, 8.9], [7.73, 3.87, 5.69], [6.72, 0.24, 1.47], [6.74, 5.77, 0.68], [9.92, 8.21, 8.34], [1.3, 4.3, 1.75], [7.18, 7.09, 8.82], [8.04, 2.2, 9.74], [2.87, 6.37, 6.86], [1.93, 8.32, 10.61], [3.29, 8.65, 2.51], [1.9, 1.53, 3.04], [5.14, 0.94, 9.46], [8.45, 8.96, 3.37], [4.95, 9.27, 7.08], [1.93, 2.02, 10.51], [2.64, 1.32, 7.79], [9.7, 1.21, 1.67], [8.03, 10.02, 9.57], [1.05, 2.36, 5.67], [9.14, 6.44, 5.85], [0.21, 0.0, 10.12], [1.04, 6.94, 2.33], [4.42, 5.74, 2.85]], "Zn": [[7.75, 7.05, 1.94], [0.82, 9.16, 8.97], [9.64, 10.52, 3.17], [5.05, 2.31, 5.28], [9.09, 2.99, 2.1], [5.83, 7.12, 10.24], [8.69, 8.08, 5.03], [6.18, 10.29, 10.37], [1.48, 8.49, 3.5], [6.3, 7.88, 7.31], [3.91, 1.73, 0.07], [0.35, 8.33, 0.99], [4.21, 0.2, 7.88], [8.52, 8.08, 9.79], [5.49, 4.59, 1.76], [8.91, 0.61, 0.01], [2.52, 5.7, 2.48], [6.44, 1.89, 8.35], [6.11, 10.25, 5.77]]}}, "density": {"method": "The volume that VASP's r²SCAN+rVV10 gave after the learned potential's quench.", "known_error": "It was 4% from the measured density (root mean square) in 45 oxide glasses and dense films.", "g_per_cm3": 5.93}, "thermal_conductivity": {"method": "Calculated by the harmonic theory of Allen and Feldman, in r²SCAN+rVV10 without spin, by our plane-wave PAW DFT code. That relaxed the cell's atoms again at its volume, to 0.003 eV/Å, and found its force constants by perturbation theory, at 500 eV and Γ. They were interpolated to 4×4×4 wavevectors, with the long-ranged forces of the Born charges. A mode's diffusivity sums its couplings to the others by the heat flux, and we gave that sum's delta function a Gaussian's standard deviation of 0.99 meV, which is four spacings of the lower half of the modes. The modes have Bose–Einstein statistics, and the structure is frozen at every temperature. Anharmonicity, the long free paths of sound waves, any electrons' heat and a film's interfaces are left out.", "known_error": "It usually reads low, and it failed its check on films. For about 55 bulk oxide glasses at room temperature, it gave a median 0.8 of the measured value, and 0.65 to 1.1 for eight in ten. About a quarter of those were measured as diffusivities, which we multiplied by our own heat capacities. For 19 oxide and nitride films the median was 0.8 too, but that range was 0.5 to 1.6, and it predicted the changes between one laboratory's films no better than assuming none. In–Zn and In–Ga–Zn oxides read 0.45 to 0.75, and no oxide of Hf or Zr could be checked. Other temperatures are nearly unchecked, and the cold values can be much lower still, as Si₃N₄'s was at 100 K.", "at_300_k_w_per_m_k": 0.768, "along_x_y_and_z_at_300_k_w_per_m_k": [0.711, 0.858, 0.735], "by_temperature_w_per_m_k": {"100 K": 0.468, "150 K": 0.592, "200 K": 0.674, "250 K": 0.73, "300 K": 0.768, "400 K": 0.814, "500 K": 0.839, "600 K": 0.854}}, "dielectric_response": {"method": "Perturbation theory in r²SCAN+rVV10 by our DFT code, on a shifted 2×2×2 mesh, with the ions' part from the harmonic modes at Γ. One soft mode can dominate that part in a cell.", "known_error": "These weren't themselves checked against measurements. In 356 oxide cells both constants were a median 2% above those of a method in VASP, whose static constant erred by about 25% against measured oxides. That one was 1.6 to 1.8 times too high for five of nine films with much La or Zr, and only 0.4 to 0.6 of the four highest measured constants, those of Nb₂O₅, SrTa₂O₆, LaLuO₃ and a bismuth borate.", "electronic_dielectric_constant": 4.18, "static_dielectric_constant": 13.6, "mean_born_charges_e": {"Ga": 2.81, "In": 3.23, "O": -2.06, "Zn": 2.12}}, "run_times": ["r²SCAN+rVV10 relaxation, perturbation theory with a field and Allen–Feldman sums in our DFT code (98 atoms): 576 s on 16 vCPUs (AMD EPYC)."]}